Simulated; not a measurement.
{"material": "amorphous Ge₂₅In₁₃Se₆₂", "nominal_atomic_percent": {"Ge": 25.0, "In": 13.0, "Se": 62.0}, "how_its_cells_were_made": "A learned potential (a NEP) cooled 6 melts of about 100 atoms (starting temperature 1200 K) at 0.7 K/ps, under 0.3 GPa, and another, PET-MAD, annealed them. VASP, in r²SCAN+rVV10 without spin, then relaxed each glass's atoms and volume at 0 K. The melts were cooled under a load, which was chosen to bring six trial glasses near their measured densities. So fast a quench leaves more disorder than a real glass has, and the composition may really crystallise or unmix.", "cell": "Number 5 of 6. One cell's values scatter about the glass's.", "atoms_in_the_cell": {"Ge": 25, "In": 12, "Se": 61}, "structure": {"method": "A learned potential's quench, last relaxed in r²SCAN+rVV10 by our DFT code.", "cubic_cell_side_angstrom": 14.192, "positions_angstrom": {"Ge": [[3.34, 13.77, 5.24], [5.12, 5.33, 5.24], [2.83, 0.19, 1.62], [11.61, 2.83, 10.72], [9.37, 10.32, 6.06], [5.76, 8.92, 12.43], [9.93, 14.11, 12.2], [7.98, 9.69, 9.38], [5.01, 3.67, 10.73], [3.71, 10.97, 0.74], [12.74, 10.73, 6.45], [1.36, 4.36, 10.56], [1.83, 6.91, 5.87], [4.56, 2.58, 3.5], [6.15, 5.62, 12.65], [7.29, 7.73, 4.63], [0.18, 11.36, 2.38], [11.81, 3.02, 4.05], [11.33, 9.27, 3.65], [11.47, 11.37, 14.1], [13.03, 6.74, 11.56], [13.92, 5.82, 3.79], [2.41, 13.12, 12.31], [0.73, 11.89, 9.2], [0.97, 7.89, 12.56]], "In": [[4.96, 11.0, 7.41], [0.78, 8.04, 9.02], [10.4, 2.92, 7.73], [9.14, 12.61, 1.47], [3.16, 3.44, 7.34], [6.0, 7.31, 1.51], [8.43, 4.11, 4.76], [12.72, 7.46, 0.57], [6.81, 13.05, 11.04], [9.56, 0.75, 4.47], [11.59, 9.1, 8.42], [3.99, 14.09, 9.02]], "Se": [[6.4, 3.98, 2.99], [7.68, 7.34, 13.1], [1.8, 6.88, 3.44], [5.26, 2.52, 8.68], [6.25, 13.1, 8.24], [2.97, 10.85, 12.64], [1.19, 14.03, 14.14], [0.86, 3.42, 8.53], [11.89, 6.81, 2.94], [8.8, 0.27, 10.17], [13.46, 10.05, 0.23], [9.24, 11.36, 8.19], [3.04, 11.43, 9.33], [2.22, 6.64, 10.71], [8.28, 2.0, 6.46], [2.29, 9.94, 2.25], [0.81, 6.32, 0.23], [0.68, 13.7, 10.76], [9.83, 2.86, 2.73], [8.06, 13.96, 13.65], [1.59, 14.05, 3.63], [2.85, 3.63, 4.73], [7.36, 10.11, 4.87], [3.75, 11.46, 5.19], [7.59, 10.6, 11.6], [8.0, 13.14, 3.67], [4.4, 5.96, 0.03], [11.04, 4.59, 5.72], [12.12, 0.89, 4.94], [7.55, 6.13, 6.36], [6.62, 3.27, 12.44], [13.72, 10.09, 10.2], [12.73, 6.67, 9.09], [10.94, 11.87, 5.22], [4.95, 7.66, 4.05], [3.6, 2.38, 1.34], [9.55, 8.01, 9.66], [5.52, 5.93, 10.36], [9.96, 4.28, 9.92], [11.37, 1.73, 12.81], [13.97, 5.73, 6.14], [12.16, 1.43, 8.92], [13.98, 12.64, 7.16], [3.64, 6.15, 7.28], [8.35, 7.05, 2.63], [10.45, 8.22, 5.87], [5.34, 0.65, 4.59], [13.73, 9.71, 4.41], [4.73, 13.04, 1.28], [13.5, 4.23, 11.85], [2.95, 3.27, 11.92], [11.07, 7.03, 12.82], [5.87, 9.88, 0.62], [11.68, 13.25, 1.32], [11.21, 12.11, 11.84], [9.59, 10.17, 0.66], [6.02, 8.86, 8.37], [13.75, 3.65, 2.85], [4.45, 0.14, 11.64], [1.74, 9.06, 6.89], [2.33, 0.62, 7.15]]}}, "density": {"method": "The volume that VASP's r²SCAN+rVV10 gave after the learned potential's quench.", "known_error": "It was about 4% under the measured density in 32 chalcogenide glasses and films.", "g_per_cm3": 4.65}, "thermal_conductivity": {"method": "Calculated by the harmonic theory of Allen and Feldman, in r²SCAN+rVV10 without spin, by our plane-wave PAW DFT code. That relaxed the cell's atoms again at its volume, to 0.003 eV/Å, and found its force constants by perturbation theory, at 300 eV and Γ. They were interpolated to 4×4×4 wavevectors, with the long-ranged forces of the Born charges. A mode's diffusivity sums its couplings to the others by the heat flux, and we gave that sum's delta function a Gaussian's standard deviation of 0.43 meV, which is four spacings of the lower half of the modes. The modes have Bose–Einstein statistics, and the structure is frozen at every temperature. Anharmonicity, the long free paths of sound waves, any electrons' heat and a film's interfaces are left out.", "known_error": "It usually reads low, and it failed its check on changes. For about 35 chalcogenide glasses and films at room temperature, it gave a median of about 0.75 of the measured value, and 0.6 to 1.15 for eight in ten. Most bulk selenides read about 0.7, as did Ge₂Sb₂Te₅, the best-measured film, while one laboratory's films and two Te-rich glasses mostly read high. It followed the changes among bulk Ge–Ga–Se glasses, but among like tellurides it did worse than assuming none. Other temperatures are unchecked, and many such glasses soften or crystallise below 600 K.", "at_300_k_w_per_m_k": 0.16, "along_x_y_and_z_at_300_k_w_per_m_k": [0.154, 0.158, 0.167], "by_temperature_w_per_m_k": {"100 K": 0.14, "150 K": 0.151, "200 K": 0.156, "250 K": 0.158, "300 K": 0.16, "400 K": 0.161, "500 K": 0.162, "600 K": 0.162}}, "dielectric_response": {"method": "Perturbation theory in r²SCAN+rVV10 by our DFT code, on one shifted k-point, with the ions' part from the harmonic modes at Γ. One soft mode can dominate that part in a cell.", "known_error": "These weren't checked against measurements, and defect levels in a quenched cell's gap can inflate them. In 99 chalcogenide cells the electronic constant was a median 6% above that of a method in VASP, and the static one 9%.", "electronic_dielectric_constant": 6.99, "static_dielectric_constant": 12.8, "mean_born_charges_e": {"Ge": 2.37, "In": 2.77, "Se": -1.52}}, "run_times": ["r²SCAN+rVV10 relaxation, perturbation theory with a field and Allen–Feldman sums in our DFT code (98 atoms): 1,048 s on 16 vCPUs (AMD EPYC)."]}